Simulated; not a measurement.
{"material": "amorphous Ge₃₄Te₆₆", "nominal_atomic_percent": {"Ge": 34.0, "Te": 66.0}, "how_its_cells_were_made": "A learned potential (a NEP) cooled 6 melts of about 100 atoms (starting temperature 1200 K) at 0.7 K/ps, under 0.3 GPa, and another, PET-MAD, annealed them. VASP, in r²SCAN+rVV10 without spin, then relaxed each glass's atoms and volume at 0 K. The melts were cooled under a load, which was chosen to bring six trial glasses near their measured densities. So fast a quench leaves more disorder than a real glass has, and the composition may really crystallise or unmix.", "cell": "Number 5 of 6. One cell's values scatter about the glass's.", "atoms_in_the_cell": {"Ge": 34, "Te": 66}, "structure": {"method": "A learned potential's quench, last relaxed in r²SCAN+rVV10 by our DFT code.", "cubic_cell_side_angstrom": 14.813, "positions_angstrom": {"Ge": [[13.11, 2.13, 2.73], [2.48, 12.41, 8.18], [7.87, 2.62, 12.32], [10.57, 6.18, 0.23], [4.17, 3.89, 5.89], [12.87, 4.47, 6.93], [5.1, 0.42, 8.04], [8.42, 13.94, 2.95], [9.54, 11.89, 12.64], [13.77, 6.77, 6.2], [13.53, 6.85, 11.87], [7.06, 10.6, 1.11], [2.94, 9.23, 5.01], [9.48, 5.67, 8.69], [10.79, 10.69, 1.87], [5.84, 8.97, 12.39], [1.78, 1.44, 7.72], [3.39, 10.9, 1.21], [1.81, 1.5, 0.62], [8.87, 3.19, 1.54], [9.77, 2.13, 7.95], [0.4, 9.31, 8.13], [8.74, 10.73, 4.58], [2.29, 2.14, 11.51], [14.32, 4.17, 14.67], [14.78, 2.77, 6.48], [11.96, 10.25, 6.5], [1.94, 5.38, 12.65], [8.86, 4.97, 12.42], [1.64, 6.77, 6.34], [14.46, 9.65, 3.79], [12.55, 12.26, 10.21], [11.18, 0.49, 5.32], [5.08, 1.97, 2.86]], "Te": [[3.12, 11.61, 3.67], [7.67, 4.58, 3.61], [9.37, 0.99, 13.71], [5.49, 5.19, 11.32], [8.83, 8.88, 2.72], [14.07, 0.93, 0.6], [7.98, 5.84, 14.76], [7.47, 13.58, 11.85], [8.55, 0.28, 6.27], [1.6, 4.3, 4.99], [11.71, 8.51, 0.13], [14.78, 10.9, 10.4], [9.21, 7.14, 10.85], [5.05, 12.43, 14.58], [6.88, 0.89, 1.33], [3.82, 2.92, 8.5], [10.38, 10.75, 10.15], [0.99, 5.34, 8.6], [5.03, 4.64, 2.74], [13.01, 1.15, 8.91], [4.7, 6.87, 13.52], [11.36, 4.43, 13.31], [5.86, 1.86, 5.37], [6.6, 12.14, 3.99], [7.61, 3.79, 8.33], [12.43, 13.5, 7.87], [12.97, 9.52, 12.43], [9.22, 12.66, 0.68], [12.79, 8.12, 8.29], [4.17, 10.99, 12.35], [7.59, 1.28, 10.08], [1.2, 7.22, 10.6], [3.85, 13.86, 10.13], [3.0, 14.36, 6.32], [6.23, 8.16, 9.91], [14.22, 0.87, 4.76], [2.08, 4.05, 0.7], [13.52, 4.79, 2.86], [9.05, 6.82, 6.32], [10.68, 1.05, 2.67], [12.24, 8.36, 4.47], [11.27, 1.01, 11.46], [1.03, 10.71, 0.0], [10.89, 3.29, 5.67], [10.92, 12.22, 4.35], [11.79, 4.57, 9.36], [0.08, 11.07, 5.99], [5.44, 3.01, 13.12], [4.87, 6.3, 6.78], [9.22, 12.77, 8.31], [2.52, 0.18, 13.37], [1.39, 7.9, 3.12], [3.67, 9.14, 9.13], [14.78, 3.47, 11.93], [8.15, 9.58, 13.48], [12.81, 13.76, 12.37], [14.24, 11.62, 2.01], [10.77, 5.31, 2.72], [1.05, 0.2, 9.94], [4.8, 8.71, 1.21], [0.2, 6.82, 14.16], [6.59, 12.34, 9.4], [5.23, 7.77, 4.46], [4.55, 10.94, 7.18], [2.88, 0.59, 2.8], [9.05, 9.59, 6.99]]}}, "density": {"method": "The volume that VASP's r²SCAN+rVV10 gave after the learned potential's quench.", "known_error": "It was about 4% under the measured density in 32 chalcogenide glasses and films.", "g_per_cm3": 5.56}, "thermal_conductivity": {"method": "Calculated by the harmonic theory of Allen and Feldman, in r²SCAN+rVV10 without spin, by our plane-wave PAW DFT code. That relaxed the cell's atoms again at its volume, to 0.003 eV/Å, and found its force constants by perturbation theory, at 300 eV and Γ. They were interpolated to 4×4×4 wavevectors. The long-ranged forces of the Born charges are left out in this cell, where the filled and empty levels at that k-point, which may be a defect's, lie within 0.5 eV, and the levels there are smeared by 0.05 eV. A mode's diffusivity sums its couplings to the others by the heat flux, and we gave that sum's delta function a Gaussian's standard deviation of 0.29 meV, which is four spacings of the lower half of the modes. The modes have Bose–Einstein statistics, and the structure is frozen at every temperature. Anharmonicity, the long free paths of sound waves, any electrons' heat and a film's interfaces are left out.", "known_error": "It usually reads low, and it failed its check on changes. For about 35 chalcogenide glasses and films at room temperature, it gave a median of about 0.75 of the measured value, and 0.6 to 1.15 for eight in ten. Most bulk selenides read about 0.7, as did Ge₂Sb₂Te₅, the best-measured film, while one laboratory's films and two Te-rich glasses mostly read high. It followed the changes among bulk Ge–Ga–Se glasses, but among like tellurides it did worse than assuming none. Other temperatures are unchecked, and many such glasses soften or crystallise below 600 K.", "at_300_k_w_per_m_k": 0.144, "along_x_y_and_z_at_300_k_w_per_m_k": [0.142, 0.145, 0.144], "by_temperature_w_per_m_k": {"100 K": 0.135, "150 K": 0.14, "200 K": 0.142, "250 K": 0.143, "300 K": 0.144, "400 K": 0.144, "500 K": 0.145, "600 K": 0.145}}, "run_times": ["r²SCAN+rVV10 relaxation, perturbation theory and Allen–Feldman sums in our DFT code (100 atoms): 2,854 s on 16 vCPUs (AMD EPYC)."]}